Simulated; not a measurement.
{"formula": "SrCeAgSe3", "space_group": "Cmcm", "property": "band gap", "method": {"name": "HSE06, without phonons or spin–orbit coupling", "program": "dft", "known_error": "We have no test on such magnets, and in our tests on 44 magnetic insulators of 3d metals HSE06 missed the measured gap by 0.7 eV on average."}, "notes": ["Whether the gap is direct is judged in the zone of the magnetic cell, which is twice as large as the crystal's primitive cell and folds its bands.", "The remaining notes are on the crystal's structure and ground state.", "r²SCAN leaves the 4f electron of trivalent Ce at the Fermi level, which can make an insulator a metal. A partly filled 4f shell has several states in r²SCAN, and a calculation can end in one that is up to 0.1 eV per atom above the lowest.", "r²SCAN+rVV10 can choose the wrong magnetic order, or give one to a crystal that really has none."], "caution": "The crystal's structure or ground state is in some doubt; see the notes after the results.", "values": {"band_gap_eV": 2.32, "gap_type": "indirect", "least_direct_gap_eV": 2.61}, "structure": {"cell": {"a": 4.258, "b": 13.767, "c": 10.965}, "sites": [["Ag", "4c", 0, 0.4752, 0.25], ["Sr", "4c", 0, 0.7541, 0.25], ["Ce", "4a", 0, 0, 0], ["Se", "4c", 0, 0.0906, 0.25], ["Se", "8f", 0, 0.3558, 0.0643]], "relaxed_in": "r²SCAN+rVV10", "starting_structure": "a calculated one from the Open Quantum Materials Database"}, "ground_state": {"method": "r²SCAN+rVV10", "program": "dft", "energy_above_hull_meV_per_atom": 5, "band_gap_eV": 0.97, "magnetic_order": "antiferromagnetic", "kind_of_order_is_decided_in_this_method": false}, "notes_on_the_results": {"notes": ["The remaining notes are on the crystal's structure and ground state.", "The magnetic order is undecided, since the states that were compared may fill their orbitals differently."]}, "run_times": {"this_property": ["HSE06 single point with band energies (24 atoms, 12 k-points, bands at 7 k-points, spin-polarised): 18 min on 32 vCPUs (Intel Xeon)."]}}